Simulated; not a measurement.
{"formula": "Bi4Te3Se3", "space_group": "Cm", "property": "infrared spectrum", "method": {"name": "r²SCAN+rVV10, from the harmonic vibrations at Γ and the Born charges, with the response to a field in r²SCAN", "program": "dft", "known_error": "In our tests of r²SCAN on 200 measured infrared and Raman lines of 41 crystals, half of the frequencies were within 1.6% and nine in ten within 7%, soft ones worst, but no intensity was compared with a measurement."}, "notes": ["By symmetry, the optical modes are 18A′ + 9A″, seen in both Raman and infrared spectra.", "Only a few kinds of bond are examined in naming a mode's motion, so it may also stretch others.", "The lines are at their harmonic, transverse frequencies. Stability away from Γ wasn't calculated. Intensities are areas, averaged over directions and for a mole of the formula as it's written. A relative one has the largest as 100. Brackets give the direction of the field that is absorbed. Only the main shares of the kinetic energy are given.", "r²SCAN can greatly overstate the polar distortion of a salt of Pb or Bi, and the frequencies and the static permittivity may then be well off.", "The remaining notes are on the crystal's structure and ground state.", "The ground state's two gaps alone don't show whether spin–orbit coupling has inverted the bands.", "Without spin–orbit coupling, the gap in r²SCAN+rVV10 of a compound of Pb, Bi or Po can be far wider than the real one, as it is in PbTe and Bi₂Te₃.", "With spin–orbit coupling a gap in r²SCAN+rVV10 is usually too narrow, unless the bands are inverted, so it needn't be nearer the real one than the gap without."], "caution": "Some of these results are doubtful; see the notes after them.", "values": {"infrared_active_lines": 27, "strongest_line_cm-1": 73, "its_intensity_km_per_mol": 1575, "total_intensity_km_per_mol": 4751, "highest_polar_longitudinal_frequency_cm-1": 165, "lines": [{"frequency_cm-1": 37, "symmetry": "A″ (∥ b)", "relative_intensity": 0, "raman_active": true, "kinetic_energy": "Bi 77%, Te 19%"}, {"frequency_cm-1": 38, "symmetry": "A′ (⊥ b)", "relative_intensity": 0, "raman_active": true, "kinetic_energy": "Bi 76%, Te 19%"}, {"frequency_cm-1": 38, "symmetry": "A′ (⊥ b)", "relative_intensity": 0, "raman_active": true, "kinetic_energy": "Bi 76%, Te 19%"}, {"frequency_cm-1": 41, "symmetry": "A″ (∥ b)", "relative_intensity": 2, "raman_active": true, "kinetic_energy": "Bi 77%, Te 18%"}, {"frequency_cm-1": 51, "symmetry": "A′ (⊥ b)", "relative_intensity": 0, "raman_active": true, "kinetic_energy": "Bi 82%, Te 15%"}, {"frequency_cm-1": 51, "symmetry": "A″ (∥ b)", "relative_intensity": 3, "raman_active": true, "kinetic_energy": "Bi 77%, Te 22%"}, {"frequency_cm-1": 64, "symmetry": "A′ (⊥ b)", "relative_intensity": 1, "raman_active": true, "kinetic_energy": "Bi 65%, Te 21%"}, {"frequency_cm-1": 65, "symmetry": "A′ (⊥ b)", "relative_intensity": 0, "raman_active": true, "kinetic_energy": "Bi 58%, Te 37%"}, {"frequency_cm-1": 73, "symmetry": "A″ (∥ b)", "relative_intensity": 100, "raman_active": true, "kinetic_energy": "Se 62%, Bi 30%", "motion": "stretches Bi–Se"}, {"frequency_cm-1": 74, "symmetry": "A′ (⊥ b)", "relative_intensity": 97, "raman_active": true, "kinetic_energy": "Bi 41%, Se 31%, Te 28%", "motion": "stretches Bi–Se"}, {"frequency_cm-1": 79, "symmetry": "A′ (⊥ b)", "relative_intensity": 28, "raman_active": true, "kinetic_energy": "Bi 46%, Te 37%, Se 18%"}, {"frequency_cm-1": 82, "symmetry": "A″ (∥ b)", "relative_intensity": 28, "raman_active": true, "kinetic_energy": "Te 36%, Se 34%, Bi 30%", "motion": "stretches Bi–Se and Bi–Te"}, {"frequency_cm-1": 90, "symmetry": "A′ (⊥ b)", "relative_intensity": 4, "raman_active": true, "kinetic_energy": "Se 59%, Te 32%", "motion": "stretches Bi–Se"}, {"frequency_cm-1": 108, "symmetry": "A″ (∥ b)", "relative_intensity": 0, "raman_active": true, "kinetic_energy": "Te 68%, Bi 22%", "motion": "stretches Bi–Te"}, {"frequency_cm-1": 110, "symmetry": "A′ (⊥ b)", "relative_intensity": 0, "raman_active": true, "kinetic_energy": "Te 69%, Bi 27%", "motion": "stretches Bi–Te"}, {"frequency_cm-1": 114, "symmetry": "A″ (∥ b)", "relative_intensity": 0, "raman_active": true, "kinetic_energy": "Te 64%, Bi 23%", "motion": "stretches Bi–Te"}, {"frequency_cm-1": 115, "symmetry": "A′ (⊥ b)", "relative_intensity": 0, "raman_active": true, "kinetic_energy": "Se 62%, Bi 19%, Te 19%", "motion": "stretches Bi–Se"}, {"frequency_cm-1": 117, "symmetry": "A′ (⊥ b)", "relative_intensity": 1, "raman_active": true, "kinetic_energy": "Se 44%, Te 41%, Bi 15%", "motion": "stretches Bi–Se and Bi–Te"}, {"frequency_cm-1": 120, "symmetry": "A″ (∥ b)", "relative_intensity": 2, "raman_active": true, "kinetic_energy": "Se 62%, Te 35%", "motion": "stretches Bi–Se"}, {"frequency_cm-1": 123, "symmetry": "A′ (⊥ b)", "relative_intensity": 0, "raman_active": true, "kinetic_energy": "Se 49%, Te 40%"}, {"frequency_cm-1": 129, "symmetry": "A″ (∥ b)", "relative_intensity": 0, "raman_active": true, "kinetic_energy": "Se 93%", "motion": "stretches Bi–Se"}, {"frequency_cm-1": 131, "symmetry": "A′ (⊥ b)", "relative_intensity": 0, "raman_active": true, "kinetic_energy": "Te 48%, Se 29%, Bi 24%", "motion": "stretches Bi–Te"}, {"frequency_cm-1": 138, "symmetry": "A′ (⊥ b)", "relative_intensity": 18, "raman_active": true, "kinetic_energy": "Se 84%", "motion": "stretches Bi–Se"}, {"frequency_cm-1": 140, "symmetry": "A′ (⊥ b)", "relative_intensity": 2, "raman_active": true, "kinetic_energy": "Se 50%, Te 26%, Bi 24%"}, {"frequency_cm-1": 146, "symmetry": "A′ (⊥ b)", "relative_intensity": 4, "raman_active": true, "kinetic_energy": "Se 44%, Bi 31%, Te 26%"}, {"frequency_cm-1": 151, "symmetry": "A′ (⊥ b)", "relative_intensity": 8, "raman_active": true, "kinetic_energy": "Te 42%, Bi 40%, Se 18%", "motion": "stretches Bi–Te"}, {"frequency_cm-1": 164, "symmetry": "A′ (⊥ b)", "relative_intensity": 0, "raman_active": true, "kinetic_energy": "Se 45%, Bi 36%, Te 19%"}]}, "structure": {"cell": {"a": 20.549, "b": 4.264, "c": 7.378, "beta": 96.98}, "sites": [["Bi", "2a", 0, 0, 0], ["Bi", "2a", 0.1828, 0, 0.3901], ["Bi", "2a", 0.4979, 0, 0.4997], ["Bi", "2a", 0.6821, 0, 0.8997], ["Te", "2a", 0.4124, 0, 0.8071], ["Te", "2a", 0.7687, 0, 0.5904], ["Te", "2a", 0.9117, 0, 0.3011], ["Se", "2a", 0.092, 0, 0.6976], ["Se", "2a", 0.2568, 0, 0.0873], ["Se", "2a", 0.5904, 0, 0.1982]], "relaxed_in": "r²SCAN+rVV10", "starting_structure": "a calculated one from the Alexandria database"}, "ground_state": {"method": "r²SCAN+rVV10", "program": "dft", "energy_above_hull_meV_per_atom": 1, "magnetic_order": "none"}, "notes_on_the_results": {"notes": ["The second strongest line, at 74 cm⁻¹, is 97% as strong as the strongest, so a small error could make them change places.", "The Born charges, as means over directions and each element's atoms, are 5.26 for Bi, −2.56 for Te and −4.46 for Se. A line's dipole needn't follow from the mean Born charges, since their principal values run from 2.46 to 7.19 for Bi, from −3.89 to −0.58 for Te and from −5.93 to −1.13 for Se.", "Spin–orbit coupling more than halves the gap in r²SCAN+rVV10, so these values, which leave it out, may be far off."]}, "run_times": {"this_property": ["r²SCAN+rVV10 finite-difference Γ-point phonons with their ground state (10 atoms, 135 k-points): 4.3 min on 16 vCPUs (AMD EPYC).", "r²SCAN DFPT permittivity and Born charges with their ground state (10 atoms, 135 k-points, further k-points of its own for the field's response): 2.7 min on 16 vCPUs (AMD EPYC).", "Together these used 1.9 vCPU-hours."]}}